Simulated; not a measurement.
{"formula": "GaN", "space_group": "P6_3mc", "property": "the elastic constants, and the bulk, shear and Young's moduli", "method": {"name": "small strains, starting from the crystal as relaxed in BEEF-vdW", "program": "VASP 6.6.1", "run_in": "BEEF-vdW", "as_run": ["VASP strained the relaxed crystal, in BEEF-vdW."], "in_general": "The cell is strained slightly along each independent direction, its atoms are relaxed, and the elastic constants are read from the stresses, in the ground state's own method and magnetic order. The moduli are Hill's means for a dense polycrystal at 0 K. They say how a perfect crystal gives at first, and nothing of when it yields or breaks. Our DFT code, VASP or ABINIT gives the forces and stresses, and our own scripts fit the constants to them. Outside our DFT code they also relax the atoms, and they correct VASP's stress for its cutoff."}, "notes": ["VASP strained the relaxed crystal, in BEEF-vdW."], "values": {"bulk_modulus_in_GPa": 164, "shear_modulus_in_GPa": 104, "Young's_modulus_in_GPa": 258}, "structure": {"cell": {"a": 3.23, "c": 5.266}, "sites": [["Ga", "2b", "1/3", "2/3", 0], ["N", "2b", "1/3", "2/3", 0.3766]], "relaxed_in": "BEEF-vdW", "starting_structure": "a calculated one from the Materials Project"}, "notes_on_the_results": {"notes": ["Elastic constants in GPa (atoms relaxed under strains of about 1%, x along a and y in the plane of a and b): C₁₁ = 317, C₁₂ = 105, C₁₃ = 72.2, C₃₃ = 346, C₄₄ = 89.4.", "A polycrystal, by Hill's mean: bulk modulus 164 GPa, shear modulus 104 GPa, Young's modulus 258 GPa, Poisson's ratio 0.24."]}, "run_times": {"this_calculation": ["The learned potential PET-OMat, finite-difference Hessian to precondition DFT's relaxation, 4 runs (4 atoms): 7 to 9 s each on 4 vCPUs (AMD EPYC), summing to 32 s.", "VASP, BEEF-vdW relaxation in a fixed cell for the elastic constants, 4 runs (4 atoms, 486 k-points): from 40 s to 1.9 min (both of those: 2 steps) on 16 vCPUs, summing to 4.5 min.", "Together these used 75 vCPU-minutes."]}}